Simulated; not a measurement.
{"material": "amorphous Hf₁O₁.₇₁N₀.₁₉ on Si", "family": "amorphous insulators on silicon, germanium and other cubic channels", "design": {"channel": "Si", "host": "Hf", "guest": null, "share": 0.5, "nitrogen": 0.1}, "what": "one periodic stack of amorphous Hf₁O₁.₇₁N₀.₁₉ and Si(001), with two interfaces", "formula": "Hf38N8O80Si88", "method": "A stack is periodic, with two abrupt interfaces on Si(001), and has no native oxide, interlayer, hydrogen or fixed charge. The insulator has just enough extra anions to take the electrons of the faces' cut bonds. The insulator was melted and quenched between the faces by the learned potential PET-MAD, with every mass set to 25 u, under restraints that keep the channel whole, its back bonds free of anions, the anions apart and the film unpolarised. Then r²SCAN relaxed it for up to about eight steps at one k-point, with the channel's inner planes held, and lined up the two sides by the potentials at their atoms. The insulator's edges are medians over 6 cells of the glass alone, which PET-MAD quenched and r²SCAN relaxed. They are from PBE0 with 1/ε∞ of exact exchange, in one snapshot of PET-MAD's zero-point and 300 K vibrations. The channel's edges are HSE06's at r²SCAN's lattice, with the valence edge raised as spin–orbit coupling raises r²SCAN's. The code is our DFT code, but for the channel's lattice and spin–orbit shift and the glass's ε∞, which are VASP's.", "check_against_measurements": {"summary": "This method failed its check, against internal photoemission from one group on 12 channels and photoemission from seven groups on silicon. Between channels, a change in the insulator's conduction edge over the channel's valence edge was 0.68 eV off (root mean square), where 0.5 was allowed and predicting no change gives 0.70. A change of insulator was 0.69 eV off for electrons, against 0.64, and 0.87 for holes, against 0.92. Without silica, both were about twice as far off as predicting no change. Against internal photoemission, the conduction edges of insulators other than silica lay 0.5 eV too low on silicon, on average, and 0.5 eV too high on germanium. Barriers for holes were 0.7 eV too high on average, and Al₂O₃'s and HfO₂'s on silicon 0.9 to 2.3 eV too high. Nine of the alloy channels weren't compared, SiGe among them. The channel's gap, which the barrier for electrons subtracts, is unchecked, as are the density, the permittivity and the bonds.", "properties": {}}, "caveats": ["The potential feels no long-range field, and it sets where the ions near the interface end up, and so the interface's dipole. Melting eight pairs again in r²SCAN moved their mean barriers by up to 0.7 eV, and the standard errors leave that out.", "A stack has a gap if r²SCAN gives it over 0.3 eV at its one k-point. The others are averaged in, and the mean is unsound if they are the majority.", "By our own rule, a cell is partly crystallised if its cations' strongest Bragg peak is over half a perfect crystal's. Glassy ones have 0.15 to 0.4 of it, and some lie between.", "The hybrid's gaps of these glasses can miss those of real films by about 2 eV either way. Silica's is 9.9 eV against a measured 8.9 (Afanas'ev and Stesmans, 2000)."], "against_photoemission": "This very pair wasn't compared. In the check's HfO₂ on Si, the insulator's conduction edge over the channel's valence edge is 0.65 eV below the median of 3 series of measurements (whose values span 0.1 eV), and the barrier for holes is 1.12 eV above the median of 6 series of measurements (whose values span 0.6 eV). Nitrogen moves the valence edge, and this design may miss by another amount.", "this_stack": {"electron_barrier_ev": 1.299, "hole_barrier_ev": 2.881, "r2scan_gap_at_one_k_point_ev": 1.151}, "mean_of_all_stacks": {"electron_barrier_ev": 1.387, "hole_barrier_ev": 2.792, "percent_with_a_gap": 100.0}, "partly_crystallised": false, "strongest_bragg_peak_of_the_cations": 0.27, "mean_atom_of_the_channel_faces": {"bonds_to_insulator_anions": 2.0, "bonds_to_insulator_cations": 0.0, "bonds_along_the_face": 0.0, "share_with_under_four_bonds": 0.0}, "largest_force_left_ev_angstrom": 0.225, "quench_ps": 13.8, "structure_from_learned_potential": {"lattice_angstrom": [[10.88, 0.0, 0.0], [0.0, 10.88, 0.0], [0.0, 0.0, 29.708]], "sites_fractional": [["Si", 0.0387, 0.033, 0.4684], ["Si", 0.2393, 0.2347, 0.459], ["Si", 0.9995, 0.5031, 0.458], ["Si", 0.299, 0.8003, 0.4615], ["Si", 0.5047, 0.0107, 0.4485], ["Si", 0.7083, 0.2163, 0.4659], ["Si", 0.5274, 0.527, 0.4594], ["Si", 0.7366, 0.7268, 0.45], ["Si", 0.1248, 0.3735, 0.4137], ["Si", 0.3713, 0.1322, 0.4077], ["Si", 0.1327, 0.8844, 0.4183], ["Si", 0.3797, 0.6347, 0.4159], ["Si", 0.6255, 0.372, 0.4161], ["Si", 0.8757, 0.1248, 0.4218], ["Si", 0.6312, 0.8774, 0.4082], ["Si", 0.8807, 0.6207, 0.4079], ["Si", 0.996, 0.2489, 0.3693], ["Si", 0.2484, 0.0003, 0.3658], ["Si", 0.0071, 0.7567, 0.3682], ["Si", 0.2517, 0.5037, 0.3693], ["Si", 0.5022, 0.2558, 0.366], ["Si", 0.7599, 0.0056, 0.3675], ["Si", 0.5006, 0.7512, 0.3656], ["Si", 0.7498, 0.494, 0.3665], ["Si", 0.125, 0.125, 0.3204], ["Si", 0.375, 0.375, 0.3204], ["Si", 0.125, 0.625, 0.3204], ["Si", 0.375, 0.875, 0.3204], ["Si", 0.625, 0.125, 0.3204], ["Si", 0.875, 0.375, 0.3204], ["Si", 0.625, 0.625, 0.3204], ["Si", 0.875, 0.875, 0.3204], ["Si", 0.0, 0.0, 0.2747], ["Si", 0.25, 0.25, 0.2747], ["Si", 0.0, 0.5, 0.2747], ["Si", 0.25, 0.75, 0.2747], ["Si", 0.5, 0.0, 0.2747], ["Si", 0.75, 0.25, 0.2747], ["Si", 0.5, 0.5, 0.2747], ["Si", 0.75, 0.75, 0.2747], ["Si", 0.125, 0.375, 0.2289], ["Si", 0.375, 0.125, 0.2289], ["Si", 0.125, 0.875, 0.2289], ["Si", 0.375, 0.625, 0.2289], ["Si", 0.625, 0.375, 0.2289], ["Si", 0.875, 0.125, 0.2289], ["Si", 0.625, 0.875, 0.2289], ["Si", 0.875, 0.625, 0.2289], ["Si", 0.0, 0.25, 0.1831], ["Si", 0.25, 0.0, 0.1831], ["Si", 0.0, 0.75, 0.1831], ["Si", 0.25, 0.5, 0.1831], ["Si", 0.5, 0.25, 0.1831], ["Si", 0.75, 0.0, 0.1831], ["Si", 0.5, 0.75, 0.1831], ["Si", 0.75, 0.5, 0.1831], ["Si", 0.125, 0.125, 0.1373], ["Si", 0.375, 0.375, 0.1373], ["Si", 0.125, 0.625, 0.1373], ["Si", 0.375, 0.875, 0.1373], ["Si", 0.625, 0.125, 0.1373], ["Si", 0.875, 0.375, 0.1373], ["Si", 0.625, 0.625, 0.1373], ["Si", 0.875, 0.875, 0.1373], ["Si", 0.996, 0.997, 0.0877], ["Si", 0.2479, 0.2495, 0.0922], ["Si", 0.0044, 0.4986, 0.0905], ["Si", 0.2498, 0.7475, 0.0879], ["Si", 0.5002, 0.9951, 0.0911], ["Si", 0.7524, 0.248, 0.0932], ["Si", 0.4951, 0.5014, 0.0945], ["Si", 0.7553, 0.7544, 0.0893], ["Si", 0.1269, 0.3706, 0.0435], ["Si", 0.3678, 0.1176, 0.048], ["Si", 0.1254, 0.8712, 0.0394], ["Si", 0.3725, 0.6076, 0.0433], ["Si", 0.6209, 0.3741, 0.0533], ["Si", 0.8603, 0.1246, 0.0423], ["Si", 0.6267, 0.8791, 0.0421], ["Si", 0.8885, 0.6286, 0.0443], ["Si", 0.006, 0.2351, 0.0002], ["Si", 0.2223, 0.0305, 0.9961], ["Si", 0.0172, 0.7363, 0.9888], ["Si", 0.2887, 0.442, 0.9952], ["Si", 0.4993, 0.2445, 0.0092], ["Si", 0.7027, 0.0422, 0.9923], ["Si", 0.5219, 0.7187, 0.0048], ["Si", 0.7289, 0.5181, 0.0115], ["O", 0.906, 0.4331, 0.4928], ["O", 0.5047, 0.4829, 0.5986], ["O", 0.9851, 0.3377, 0.6582], ["O", 0.7018, 0.908, 0.7866], ["O", 0.068, 0.8518, 0.8822], ["Hf", 0.8646, 0.3831, 0.554], ["O", 0.5958, 0.113, 0.4765], ["O", 0.961, 0.1623, 0.7175], ["O", 0.1302, 0.5946, 0.7401], ["O", 0.1462, 0.1577, 0.8437], ["O", 0.7405, 0.3773, 0.6923], ["Hf", 0.8231, 0.9918, 0.7515], ["N", 0.1454, 0.1365, 0.4885], ["O", 0.5445, 0.9662, 0.8895], ["Hf", 0.3693, 0.89, 0.6931], ["O", 0.4704, 0.2337, 0.6705], ["Hf", 0.3958, 0.8903, 0.5469], ["Hf", 0.6548, 0.4527, 0.6358], ["Hf", 0.1458, 0.6338, 0.5496], ["O", 0.9561, 0.2807, 0.9517], ["Hf", 0.3921, 0.3761, 0.5515], ["O", 0.7409, 0.2599, 0.5197], ["O", 0.9062, 0.4366, 0.7586], ["O", 0.4568, 0.7712, 0.96], ["O", 0.984, 0.0668, 0.8986], ["O", 0.5021, 0.7733, 0.8246], ["O", 0.0037, 0.9258, 0.7354], ["O", 0.985, 0.7816, 0.6541], ["Hf", 0.5697, 0.1366, 0.9055], ["Hf", 0.8251, 0.2268, 0.6725], ["O", 0.3091, 0.0077, 0.8321], ["O", 0.4828, 0.7408, 0.5649], ["O", 0.756, 0.5679, 0.8068], ["Hf", 0.122, 0.8687, 0.6168], ["O", 0.82, 0.4386, 0.8818], ["O", 0.0113, 0.2763, 0.5697], ["Hf", 0.887, 0.9058, 0.9064], ["O", 0.9014, 0.0848, 0.8028], ["O", 0.7258, 0.6088, 0.6637], ["Hf", 0.4053, 0.6385, 0.6086], ["O", 0.5062, 0.4783, 0.6859], ["O", 0.486, 0.4776, 0.5078], ["O", 0.3503, 0.7596, 0.742], ["Hf", 0.8609, 0.8734, 0.5435], ["Hf", 0.9118, 0.4864, 0.8268], ["O", 0.714, 0.1332, 0.7239], ["O", 0.5387, 0.4236, 0.9031], ["O", 0.8219, 0.8058, 0.8584], ["O", 0.6322, 0.6692, 0.7493], ["O", 0.4013, 0.3385, 0.9814], ["Hf", 0.1695, 0.69, 0.8858], ["Hf", 0.0307, 0.7434, 0.7186], ["Hf", 0.4773, 0.6369, 0.7207], ["Hf", 0.6927, 0.7459, 0.8164], ["O", 0.6311, 0.6825, 0.887], ["Hf", 0.3205, 0.1906, 0.8134], ["O", 0.911, 0.8088, 0.961], ["O", 0.1117, 0.1308, 0.9921], ["O", 0.2864, 0.0666, 0.6744], ["Hf", 0.6835, 0.5202, 0.9135], ["O", 0.7589, 0.8924, 0.6949], ["N", 0.466, 0.7445, 0.6628], ["Hf", 0.2264, 0.5306, 0.8002], ["O", 0.1832, 0.1197, 0.757], ["O", 0.7507, 0.0107, 0.5415], ["O", 0.0685, 0.5651, 0.846], ["Hf", 0.13, 0.1218, 0.5606], ["N", 0.4311, 0.2403, 0.7605], ["O", 0.9661, 0.3124, 0.8375], ["O", 0.7512, 0.2959, 0.6077], ["Hf", 0.3482, 0.8447, 0.8034], ["Hf", 0.8945, 0.232, 0.8924], ["Hf", 0.3856, 0.1212, 0.6176], ["O", 0.8821, 0.7124, 0.755], ["O", 0.5106, 0.9975, 0.6668], ["Hf", 0.5272, 0.1178, 0.723], ["O", 0.3192, 0.3034, 0.4968], ["O", 0.2164, 0.3962, 0.676], ["N", 0.2607, 0.5014, 0.577], ["O", 0.0015, 0.9867, 0.5214], ["O", 0.6275, 0.6164, 0.9856], ["Hf", 0.0544, 0.4354, 0.7137], ["O", 0.284, 0.368, 0.8337], ["N", 0.2583, 0.9855, 0.5807], ["O", 0.7726, 0.5221, 0.5854], ["O", 0.2476, 0.4616, 0.943], ["O", 0.8132, 0.7783, 0.493], ["N", 0.4092, 0.913, 0.4788], ["O", 0.3052, 0.8239, 0.8818], ["O", 0.3166, 0.5738, 0.8667], ["Hf", 0.6629, 0.1426, 0.5721], ["O", 0.6353, 0.6293, 0.4686], ["Hf", 0.0355, 0.1966, 0.7898], ["O", 0.777, 0.7987, 0.6001], ["Hf", 0.3787, 0.3597, 0.7111], ["O", 0.1371, 0.3661, 0.7685], ["O", 0.4312, 0.9732, 0.7509], ["Hf", 0.1101, 0.0496, 0.6998], ["O", 0.5013, 0.2378, 0.5771], ["O", 0.7229, 0.1944, 0.8803], ["O", 0.4172, 0.214, 0.8764], ["O", 0.7339, 0.0775, 0.6323], ["O", 0.0095, 0.5253, 0.5873], ["Hf", 0.4862, 0.8011, 0.8962], ["Hf", 0.6647, 0.9025, 0.6433], ["O", 0.946, 0.5768, 0.6859], ["Hf", 0.3611, 0.4062, 0.8937], ["O", 0.2557, 0.0127, 0.9427], ["Hf", 0.1353, 0.3799, 0.6114], ["O", 0.2588, 0.7617, 0.5141], ["O", 0.5179, 0.0067, 0.5799], ["O", 0.212, 0.7231, 0.8116], ["O", 0.3683, 0.5097, 0.7556], ["O", 0.053, 0.0426, 0.6288], ["O", 0.0131, 0.7694, 0.5702], ["O", 0.2404, 0.7306, 0.6038], ["N", 0.2531, 0.2424, 0.5913], ["O", 0.1817, 0.8629, 0.6845], ["Hf", 0.1749, 0.0021, 0.8834], ["O", 0.0897, 0.5864, 0.4893], ["Hf", 0.7867, 0.5682, 0.7315], ["Hf", 0.8813, 0.647, 0.6229], ["O", 0.7541, 0.0009, 0.9425], ["O", 0.7715, 0.4504, 0.9661], ["O", 0.109, 0.6782, 0.9506], ["N", 0.5878, 0.1496, 0.9753]]}, "structure_after_r2scan": {"lattice_angstrom": [[10.88, 0.0, 0.0], [0.0, 10.88, 0.0], [0.0, 0.0, 29.708]], "sites_fractional": [["Si", 0.0332, 0.0416, 0.4647], ["Si", 0.2422, 0.2425, 0.4574], ["Si", 0.9989, 0.5073, 0.4578], ["Si", 0.304, 0.802, 0.4577], ["Si", 0.5043, 0.0114, 0.4488], ["Si", 0.706, 0.2171, 0.4626], ["Si", 0.5252, 0.5332, 0.4591], ["Si", 0.7388, 0.7268, 0.4507], ["Si", 0.1263, 0.3797, 0.4136], ["Si", 0.3729, 0.1342, 0.4079], ["Si", 0.1314, 0.8866, 0.4184], ["Si", 0.3824, 0.6378, 0.4133], ["Si", 0.6223, 0.376, 0.4161], ["Si", 0.8724, 0.1277, 0.4189], ["Si", 0.6334, 0.8789, 0.4096], ["Si", 0.8807, 0.6232, 0.4075], ["Si", 0.9983, 0.2523, 0.3686], ["Si", 0.2492, 0.0018, 0.3658], ["Si", 0.0079, 0.758, 0.3677], ["Si", 0.253, 0.5059, 0.368], ["Si", 0.5028, 0.2566, 0.3655], ["Si", 0.7586, 0.0047, 0.3665], ["Si", 0.5047, 0.7545, 0.3648], ["Si", 0.7499, 0.4948, 0.3663], ["Si", 0.125, 0.125, 0.3204], ["Si", 0.375, 0.375, 0.3204], ["Si", 0.125, 0.625, 0.3204], ["Si", 0.375, 0.875, 0.3204], ["Si", 0.625, 0.125, 0.3204], ["Si", 0.875, 0.375, 0.3204], ["Si", 0.625, 0.625, 0.3204], ["Si", 0.875, 0.875, 0.3204], ["Si", 0.0, 0.0, 0.2747], ["Si", 0.25, 0.25, 0.2747], ["Si", 0.0, 0.5, 0.2747], ["Si", 0.25, 0.75, 0.2747], ["Si", 0.5, 0.0, 0.2747], ["Si", 0.75, 0.25, 0.2747], ["Si", 0.5, 0.5, 0.2747], ["Si", 0.75, 0.75, 0.2747], ["Si", 0.125, 0.375, 0.2289], ["Si", 0.375, 0.125, 0.2289], ["Si", 0.125, 0.875, 0.2289], ["Si", 0.375, 0.625, 0.2289], ["Si", 0.625, 0.375, 0.2289], ["Si", 0.875, 0.125, 0.2289], ["Si", 0.625, 0.875, 0.2289], ["Si", 0.875, 0.625, 0.2289], ["Si", 0.0, 0.25, 0.1831], ["Si", 0.25, 0.0, 0.1831], ["Si", 0.0, 0.75, 0.1831], ["Si", 0.25, 0.5, 0.1831], ["Si", 0.5, 0.25, 0.1831], ["Si", 0.75, 0.0, 0.1831], ["Si", 0.5, 0.75, 0.1831], ["Si", 0.75, 0.5, 0.1831], ["Si", 0.125, 0.125, 0.1373], ["Si", 0.375, 0.375, 0.1373], ["Si", 0.125, 0.625, 0.1373], ["Si", 0.375, 0.875, 0.1373], ["Si", 0.625, 0.125, 0.1373], ["Si", 0.875, 0.375, 0.1373], ["Si", 0.625, 0.625, 0.1373], ["Si", 0.875, 0.875, 0.1373], ["Si", 0.9961, 0.9973, 0.0876], ["Si", 0.2469, 0.2493, 0.0928], ["Si", 0.0032, 0.5001, 0.09], ["Si", 0.2497, 0.7477, 0.0877], ["Si", 0.4993, 0.994, 0.0911], ["Si", 0.7525, 0.2493, 0.0945], ["Si", 0.4938, 0.5029, 0.0952], ["Si", 0.7561, 0.7525, 0.0884], ["Si", 0.1284, 0.3724, 0.0441], ["Si", 0.3627, 0.115, 0.0487], ["Si", 0.1249, 0.8705, 0.0383], ["Si", 0.3717, 0.6074, 0.0431], ["Si", 0.6206, 0.3749, 0.0555], ["Si", 0.8603, 0.1289, 0.0435], ["Si", 0.6269, 0.8789, 0.0416], ["Si", 0.8853, 0.6239, 0.041], ["Si", 0.0061, 0.2398, 0.0014], ["Si", 0.2176, 0.0328, 0.9951], ["Si", 0.0115, 0.7405, 0.9878], ["Si", 0.2881, 0.4423, 0.9951], ["Si", 0.4946, 0.2472, 0.0139], ["Si", 0.6987, 0.0515, 0.9955], ["Si", 0.5219, 0.717, 0.0051], ["Si", 0.7254, 0.5081, 0.0089], ["O", 0.9002, 0.4378, 0.4907], ["O", 0.5092, 0.4975, 0.595], ["O", 0.9487, 0.3632, 0.6502], ["O", 0.6954, 0.899, 0.7804], ["O", 0.0558, 0.8697, 0.8813], ["Hf", 0.8574, 0.381, 0.551], ["O", 0.5933, 0.116, 0.4772], ["O", 0.9631, 0.2194, 0.7159], ["O", 0.117, 0.5872, 0.7354], ["O", 0.1383, 0.1747, 0.8416], ["O", 0.6779, 0.3074, 0.6832], ["Hf", 0.8295, 0.9513, 0.7437], ["N", 0.1397, 0.146, 0.4829], ["O", 0.5279, 0.9795, 0.896], ["Hf", 0.3736, 0.8874, 0.6937], ["O", 0.4326, 0.2183, 0.671], ["Hf", 0.3843, 0.8857, 0.5469], ["Hf", 0.6443, 0.4345, 0.6336], ["Hf", 0.1476, 0.6495, 0.5485], ["O", 0.9581, 0.2952, 0.9538], ["Hf", 0.3858, 0.3864, 0.5529], ["O", 0.7412, 0.2573, 0.516], ["O", 0.8525, 0.4683, 0.7497], ["O", 0.4501, 0.7687, 0.9613], ["O", 0.971, 0.0926, 0.8964], ["O", 0.4905, 0.7939, 0.8279], ["O", 0.0313, 0.9568, 0.7118], ["O", 0.9948, 0.7828, 0.6449], ["Hf", 0.5456, 0.1508, 0.9102], ["Hf", 0.8098, 0.204, 0.6638], ["O", 0.2868, 0.0142, 0.8285], ["O", 0.5149, 0.7747, 0.5779], ["O", 0.7976, 0.6302, 0.807], ["Hf", 0.1367, 0.8909, 0.6174], ["O", 0.8041, 0.4554, 0.8769], ["O", 0.0147, 0.2944, 0.5652], ["Hf", 0.8815, 0.9298, 0.9097], ["O", 0.923, 0.0495, 0.7886], ["O", 0.7197, 0.5787, 0.6664], ["Hf", 0.416, 0.6517, 0.6094], ["O", 0.4808, 0.4713, 0.6815], ["O", 0.4711, 0.489, 0.5067], ["O", 0.3611, 0.7617, 0.7451], ["Hf", 0.8689, 0.8754, 0.5419], ["Hf", 0.9027, 0.4816, 0.8192], ["O", 0.728, 0.0923, 0.7155], ["O", 0.5182, 0.4356, 0.899], ["O", 0.7856, 0.8533, 0.8644], ["O", 0.6153, 0.6533, 0.757], ["O", 0.4019, 0.341, 0.9851], ["Hf", 0.1483, 0.7004, 0.882], ["Hf", 0.0552, 0.749, 0.7073], ["Hf", 0.469, 0.6249, 0.7222], ["Hf", 0.6791, 0.7636, 0.8235], ["O", 0.6148, 0.6887, 0.8883], ["Hf", 0.3183, 0.1952, 0.8079], ["O", 0.9084, 0.8218, 0.9618], ["O", 0.1046, 0.1304, 0.9902], ["O", 0.2642, 0.0334, 0.6647], ["Hf", 0.6656, 0.525, 0.913], ["O", 0.7387, 0.8332, 0.6878], ["N", 0.4781, 0.7408, 0.6663], ["Hf", 0.1988, 0.5353, 0.7965], ["O", 0.1874, 0.1707, 0.752], ["O", 0.7431, 0.9985, 0.5382], ["O", 0.0478, 0.5688, 0.8448], ["Hf", 0.125, 0.138, 0.5538], ["N", 0.4444, 0.248, 0.7592], ["O", 0.912, 0.2933, 0.8334], ["O", 0.7506, 0.2798, 0.6011], ["Hf", 0.3327, 0.8487, 0.8046], ["Hf", 0.8673, 0.2573, 0.8977], ["Hf", 0.376, 0.1256, 0.6118], ["O", 0.907, 0.7726, 0.7475], ["O", 0.5077, 0.9935, 0.6639], ["Hf", 0.5344, 0.1237, 0.7186], ["O", 0.3135, 0.3039, 0.4997], ["O", 0.1823, 0.3707, 0.6802], ["N", 0.2586, 0.5163, 0.5825], ["O", 0.9897, 0.0086, 0.518], ["O", 0.6265, 0.6134, 0.9837], ["Hf", 0.0101, 0.4315, 0.7116], ["O", 0.2737, 0.3722, 0.8242], ["N", 0.2528, 0.0049, 0.5728], ["O", 0.7676, 0.5118, 0.586], ["O", 0.2468, 0.4558, 0.9422], ["O", 0.8243, 0.7745, 0.4925], ["N", 0.4091, 0.913, 0.4784], ["O", 0.2928, 0.8258, 0.8796], ["O", 0.2898, 0.5779, 0.8627], ["Hf", 0.6546, 0.134, 0.5658], ["O", 0.636, 0.6317, 0.4706], ["Hf", 0.0206, 0.1981, 0.7904], ["O", 0.7817, 0.7882, 0.596], ["Hf", 0.3612, 0.3534, 0.7106], ["O", 0.0627, 0.3953, 0.7787], ["O", 0.4239, 0.9906, 0.7483], ["Hf", 0.1062, 0.1067, 0.6914], ["O", 0.5003, 0.2521, 0.5798], ["O", 0.6985, 0.2097, 0.8861], ["O", 0.3974, 0.222, 0.8753], ["O", 0.7215, 0.0571, 0.6261], ["O", 0.0076, 0.5482, 0.5859], ["Hf", 0.4701, 0.8131, 0.8986], ["Hf", 0.6417, 0.8745, 0.6357], ["O", 0.9422, 0.598, 0.6852], ["Hf", 0.3429, 0.4125, 0.8874], ["O", 0.2503, 0.0199, 0.9407], ["Hf", 0.127, 0.3923, 0.611], ["O", 0.2727, 0.7507, 0.5094], ["O", 0.5017, 0.0192, 0.5735], ["O", 0.1905, 0.7319, 0.8073], ["O", 0.3442, 0.5075, 0.7524], ["O", 0.0444, 0.066, 0.624], ["O", 0.0427, 0.8034, 0.5638], ["O", 0.2721, 0.7666, 0.5927], ["N", 0.2468, 0.2552, 0.5915], ["O", 0.2097, 0.8087, 0.6763], ["Hf", 0.1591, 0.0222, 0.8823], ["O", 0.0879, 0.5882, 0.4908], ["Hf", 0.7857, 0.6363, 0.7313], ["Hf", 0.8711, 0.6393, 0.6223], ["O", 0.7559, 0.021, 0.946], ["O", 0.7508, 0.4339, 0.9623], ["O", 0.0971, 0.6819, 0.947], ["N", 0.581, 0.1542, 0.9791]]}, "definitions": "The barrier for holes is the channel's valence edge less the insulator's, and that for electrons is the insulator's conduction edge less the channel's. By our own rule, the glass's valence edge passes over one filled level for every 20 anions, which in oxides usually puts it 0.2 to 0.7 eV under the highest, and with nitrogen can put it further. Its conduction edge passes over up to as many empty levels that are spread over fewer than ten atoms.", "run_times": ["r²SCAN and HSE06 on the channel's crystal in our DFT code (8 atoms): 26 s on 16 vCPUs (Intel Xeon).", "melt, quench and vibrations of the glass with PET-MAD, 6 runs (99 atoms): 1,754 to 2,446 s each on 4 vCPUs (AMD EPYC).", "r²SCAN relaxation of the glass in our DFT code, 6 runs (99 atoms): 129 to 827 s each on 16 vCPUs (AMD EPYC, Intel Xeon).", "levels of the glass in our DFT code, once with HSE06 and twice with dielectric-dependent PBE0, 6 runs (99 atoms): 423 to 873 s each on 16 vCPUs (AMD EPYC, Intel Xeon).", "melt and quench of the insulator on the channel with PET-MAD, 10 runs (214 atoms): 579 to 1,509 s each on 16 vCPUs (AMD EPYC, Intel Xeon).", "r²SCAN relaxation of the stack in our DFT code, 10 runs (214 atoms): 140 to 484 s each on 16 vCPUs (AMD EPYC, Intel Xeon)."]}